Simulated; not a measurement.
{"formula": "NiPt9Al2", "space_group": "P4/mmm", "property": "electric field gradients and quadrupole couplings", "method": {"name": "r²SCAN", "program": "our DFT code", "known_error": "These runs use our DFT code's usual PAW data, as the ground state did."}, "notes": ["The gradients are for atoms at rest. Vzz is the tensor's principal value of largest size. A coupling is the size of eQVzz/h, for the isotope's tabulated quadrupole moment Q (Stone, IAEA, INDC(NDS)-0833, 2021). A site's number counts its element's sites in the structure's order.", "Spin–orbit coupling is left out, which can move the gradients at and beside Pt. In our tests it moved some heavy elements' by next to nothing, and Bi's in Bi₂Se₃ by over half.", "The remaining notes are on the crystal's structure and ground state.", "r²SCAN can give a metal moments that are too large, or that the real one lacks, and can choose the wrong order."], "caution": "Some of these results are doubtful; see the notes after them.", "values": {"sites": {"Ni": {"Vzz_1e21_V_per_m2": -10.1, "asymmetry": 0.22, "isotope": "61Ni", "quadrupole_coupling_size_MHz": 39.5, "highest_NQR_line_MHz": 19.9}, "Pt1": {"Vzz_1e21_V_per_m2": -3.65, "asymmetry": 0.22, "Vzz_axis": "along c"}, "Pt2": {"Vzz_1e21_V_per_m2": -12.0, "asymmetry": 0.16, "Vzz_axis": "at right angles to c"}, "Pt3": {"Vzz_1e21_V_per_m2": -10.8, "asymmetry": 0.16, "Vzz_axis": "along c"}, "Pt4": {"Vzz_1e21_V_per_m2": -8.5, "asymmetry": 0.08, "Vzz_axis": "at right angles to c"}, "Al": {"Vzz_1e21_V_per_m2": 0.13, "asymmetry": 0.4, "isotope": "27Al", "quadrupole_coupling_size_MHz": 0.467, "highest_NQR_line_MHz": 0.136}}}, "structure": {"cell": {"a": 3.879, "c": 11.643}, "sites": [["Ni", "1a", 0, 0, 0], ["Pt", "1c", 0.5, 0.5, 0], ["Pt", "2e", 0, 0.5, 0.5], ["Pt", "2h", 0.5, 0.5, 0.3332], ["Pt", "4i", 0, 0.5, 0.1658], ["Al", "2g", 0, 0, 0.3306]], "relaxed_in": "r²SCAN", "starting_structure": "a calculated one from the Alexandria database"}, "ground_state": {"method": "r²SCAN", "program": "our DFT code", "energy_above_hull_meV_per_atom": 33, "magnetic_order": "ferromagnetic", "kind_of_order_is_decided_in_this_method": false}, "notes_on_the_results": {"notes": ["By Löwdin's projections in our DFT code, Pt2's d orbitals hold 8.96 electrons, and dxy + dx²−y² − (dxz + dyz)/2 − dz² is +0.06, with z along the axis of Vzz; Pt3's d orbitals hold 8.97 electrons, and dxy + dx²−y² − (dxz + dyz)/2 − dz² is +0.06, with z along the axis of Vzz; Pt4's d orbitals hold 8.97 electrons, and dxy + dx²−y² − (dxz + dyz)/2 − dz² is +0.06, with z along the axis of Vzz. These counts move charge from anions to cations, so they compare only between sites with like neighbours, and to about 0.03 electron. A positive imbalance makes Vzz more positive, but uneven p orbitals, which aren't counted, often outweigh it.", "The gradient at Pt1, Pt2, Pt3 and Pt4 is what is left of large parts that cancel.", "The gradient at Ni is less sure than the known error says. In our repeats of gradients over 0.3 × 10²¹ V/m² that passed our other checks, our DFT code's and VASP's sizes differed by over a quarter at 17 of 48 sites of Ni, against 4% of the sites of most other elements.", "At Ni and Al, a coarser mesh of k-points may change the gradient by up to a quarter, or by 0.04 × 10²¹ V/m² where it is small.", "We haven't compared a gradient at Pt1, Pt2, Pt3 and Pt4 with measurement, so the known error doesn't cover it.", "The gradients are those of the magnetic state, whose order, uneven filling of the orbitals or slight distortion can give a site a gradient or an asymmetry that the structure's symmetry forbids. Where it makes a site's atoms differ, the largest is given. Vzz runs from −12.0 to −11.5 at Pt2 and from −8.50 to −6.84 at Pt4. An NQR line leaves out the hyperfine field of that order, which would split it.", "The remaining notes are on the crystal's structure and ground state.", "The magnetic order is undecided, since the lowest states are too close to rank with confidence.", "A distortion to a lower symmetry shifts atoms by up to 0.02 Å, which is averaged out in the structure that is given."]}, "run_times": {"this_property": ["Our DFT code, r²SCAN single point with electric field gradients (24 atoms, 528 k-points, spin-polarised): 5.6 min on 16 vCPUs (Intel Xeon).", "Our DFT code, r²SCAN single point with electric field gradients on a coarser k-mesh as a check (24 atoms, 270 k-points, spin-polarised): 2.1 min on 16 vCPUs (Intel Xeon).", "Our DFT code, r²SCAN single point (24 atoms, 270 k-points, spin-polarised): 4.8 min on 16 vCPUs (Intel Xeon).", "Together these used 3.3 vCPU-hours."]}}